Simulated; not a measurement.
{"formula": "FeCo2Pt6", "space_group": "Fmmm", "property": "relaxed structure and formation energy", "method": {"name": "r²SCAN", "program": "our DFT code", "known_error": "On magnetic metals in our tests, it missed measured formation enthalpies by 0.08 eV per atom and volumes by 2% on average. Its competing phases and elements may have used any of our builds. Put on one zero, their energies agreed within 0.13 meV per atom in nine of ten, but about one magnetic run in fifty ended in another state."}, "notes": ["A learned potential took the relaxation's first steps, and DFT finished it. No distortion of lower symmetry was looked for, except any that an order of spins or orbitals brings, so the crystal may be unstable against one.", "The values with spin–orbit coupling rest on a further run, with no atom moved and the spins started along c. All the others leave it out. In our tests on six compounds, our DFT code and VASP differed by 0.01 eV per atom on average in the coupling's effect on the formation energy.", "The hull is built from a list of measured and predicted phases of these elements, in the same method. Most of those were relaxed by a learned potential and then loosely by DFT, which in a few left the potential's cell as it was.", "In our tests the cohesive energies of 22 transition metals missed by 0.4 eV per atom on average, and a compound carries its elements' errors in proportion.", "The states at the Fermi level are averaged over about 0.1 eV.", "A label such as Pt1 counts that element's sites, in the structure's order.", "The formation energy is relative to ferromagnetic bcc Fe, ferromagnetic fcc Co (lower in r²SCAN than its usual form) and fcc Pt.", "Our list of phases has no other structure of this formula, so none was compared.", "r²SCAN puts the magnetic metals Cr, Fe and Co too low in energy beside many of their compounds, so one that has been made can seem unstable, most of all where that element is among its competing phases. In our tests, the formation energies of CoSb, Co₂P, Zr₂Co, HfCo₂, FeGe, FeSi and Cr₃Si lay about 0.1 to 0.2 eV per atom above measured ones, but those of Pt's alloys with Cr or Fe (CrPt₃, FePt, FePt₃ and Fe₃Pt) lay about as far below.", "r²SCAN can give a metal moments that are too large, or that the real one lacks, and can choose the wrong order."], "values": {"formation_energy_eV_per_atom": -0.229, "energy_above_hull_meV_per_atom": 0, "cohesive_energy_eV_per_atom": 5.58, "band_gap_eV": 0.0, "states_at_fermi_level_per_eV_per_atom": 0.45, "unenhanced_sommerfeld_coefficient_mJ_per_K2_per_mol_of_atoms": 1.06, "density_g_per_cm3": 17.5, "volume_Å3_per_atom": 14.17, "magnetic_order": "ferromagnetic", "kind_of_order_is_decided_in_this_method": true, "net_moment_μB_per_formula_unit": 9.23, "formation_energy_with_spin_orbit_eV_per_atom": -0.206, "band_gap_with_spin_orbit_eV": 0.0, "states_at_fermi_level_with_spin_orbit_per_eV_per_atom": 0.52, "dimensions_of_bonding": 3, "is_polar": false, "nearest_neighbours_Å": {"Co–Pt": 2.64, "Fe–Pt": 2.64}, "neighbours": {"Fe": "8 Pt at 2.64 Å and 4 Co at 2.72 Å [cuboctahedron]", "Co": "8 Pt at 2.64 Å, 2 Fe at 2.72 Å and 2 Co at 2.74 Å [cuboctahedron]", "Pt1": "2 Co at 2.64 Å, 2 Fe at 2.64 Å and 8 Pt (4 at 2.73 and 4 at 2.86 Å) [cuboctahedron]", "Pt2": "3 Co at 2.64 Å, 1 Fe at 2.64 Å and 8 Pt at 2.72 to 2.86 Å [cuboctahedron]"}, "shortest_distances_of_other_pairs_Å": {"Fe–Fe": 3.85}, "lowest_mixture_of_other_formulas": [{"formula": "FeCo5Pt12", "space_group": "Cmmm", "share_of_atoms": 0.667, "formation_energy_eV_per_atom": -0.19, "structure_is_by_analogy": true}, {"formula": "Fe2CoPt6", "space_group": "Fmmm", "share_of_atoms": 0.333, "formation_energy_eV_per_atom": -0.289, "structure_is_from": "Alexandria"}], "energy_above_that_mixture_meV_per_atom": -5}, "structure": {"cell": {"a": 3.854, "b": 11.452, "c": 11.562}, "sites": [["Fe", "4a", 0, 0, 0], ["Co", "8i", 0, 0, 0.334], ["Pt", "8h", 0, 0.3421, 0], ["Pt", "16m", 0, 0.1577, 0.167]], "relaxed_in": "r²SCAN", "before_relaxation": {"source": "a guess, made by putting other elements into another crystal's structure, and relaxing or resizing it with learned potentials", "space_group": "Fmmm", "cell": {"a": 3.852, "b": 11.421, "c": 11.582}, "sites": [["Fe", "4a", 0, 0, 0], ["Co", "8i", 0, 0, 0.3289], ["Pt", "8h", 0, 0.3444, 0], ["Pt", "16m", 0, 0.1581, 0.1664]]}}, "notes_on_the_results": {"notes": ["The relaxed crystal is itself among the listed phases, one built by analogy with a form of Co₂NiPt₆."]}, "run_times": {"relaxation_and_ground_state": ["The learned potential PET-OMat, first guess at the structure, which DFT may not use (9 atoms): 8 s on 4 vCPUs (AMD EPYC).", "Our DFT code, r²SCAN single point, 7 runs (9 atoms): from 13 s (81 k-points, spin-polarised) to 28 s (384 k-points, spin-polarised, light settings) on 4 vCPUs (AMD EPYC), summing to 2.6 min.", "Our DFT code, r²SCAN single point, 14 runs (spin-polarised): from 9 s (18 atoms, 180 k-points, light settings) to 1.7 min (36 atoms, 324 k-points) on 16 vCPUs (AMD EPYC), summing to 7.2 min.", "Our DFT code, r²SCAN relaxation, 4 runs (9 atoms, spin-polarised): from 17 s (375 k-points, 5 steps) to 30 s (648 k-points, 4 steps) on 16 vCPUs (AMD EPYC), summing to 92 s.", "Our DFT code, r²SCAN single point with band energies (9 atoms, 1,296 k-points, bands at 259 k-points, spin-polarised): 36 s on 16 vCPUs (AMD EPYC).", "Our DFT code, r²SCAN single point with density of states (9 atoms, 192 k-points, 1,536-point k-mesh for the density of states, spin-polarised): 18 s on 16 vCPUs (AMD EPYC).", "Our DFT code, r²SCAN+SOC single point with density of states (9 atoms, 192 k-points, 1,536-point k-mesh for the density of states): 59 s on 16 vCPUs (AMD EPYC).", "Together these used 3.0 vCPU-hours."]}}